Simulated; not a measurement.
{"formula": "K4Cr3Cl10", "space_group": "I4/mmm", "property": "orbital make-up of the electronic states", "method": {"name": "r²SCAN+U+rVV10 (U = 1 eV on Cr), with Löwdin's projections of the states", "program": "our DFT code", "known_error": "In our tests on eleven compounds of Cr to Ni, VASP's U, which acts on other orbitals than our DFT code's, gave the d states 1 to 9 points more of the valence edge, in one made the lowest empty state another band's, and moved the d states' centre up by up to 0.4 eV and the anion's p down by up to 0.6 in the five where those were compared, while another choice of orbitals often changes a share by 10 to 60% of itself."}, "notes": ["Our DFT code projects the states on free atoms' orbitals, made orthogonal by Löwdin's method, and our own script averages over energy, so counts and shares are approximate.", "A shell's centre is the mean energy of the middle 80% of its filled states, over all its element's atoms, and its marks are the means around their 10% and 90% points. Its count includes its share of the bonds, so a formally empty shell has one too.", "Energies are from the Fermi level, and states are counted down to −17 eV. A shell may have gaps between its marks, so its centre is a mean and needn't be a level. Weight in a distant band can pull a mark far out, and the centre too.", "The U lowers the filled states of the shell that it acts on and raises the empty ones, so these figures depend on its size.", "Densities of states are of both spins, and are converged to about 5%, except beside narrow peaks and in dips. Those at the Fermi level are averaged over about 0.1 eV, so beside a steep edge they take in its tail.", "The empty d shell of K isn't projected on, though those of Ca, Sr and Ba are. So the other atoms' figures take in part of that weight, and can read up to about a fifth higher than they would beside one of those three.", "The rest of the states lies in shells that aren't named, such as most elements' outer s, or in no orbital, as between the atoms. Most metals' empty p shells aren't projected on, so their neighbours' counts and shares take in part of that weight.", "The remaining notes are on the crystal's structure and ground state.", "r²SCAN+U+rVV10 can choose the wrong magnetic order, or give one to a crystal that really has none."], "caution": "The crystal's structure or ground state is in some doubt; see the notes after the results.", "structure": {"cell": {"a": 4.923, "c": 34.893}, "sites": [["K", "4e", 0, 0, 0.2997], ["K", "4e", 0, 0, 0.431], ["Cr", "2a", 0, 0, 0], ["Cr", "4e", 0, 0, 0.142], ["Cl", "4c", 0, 0.5, 0], ["Cl", "4e", 0, 0, 0.0725], ["Cl", "4e", 0, 0, 0.2117], ["Cl", "8g", 0, 0.5, 0.1402]], "relaxed_in": "r²SCAN+U+rVV10 (U = 1 eV on Cr)", "starting_structure": "a calculated one from the Alexandria database"}, "values": {"filled_shells": {"K 3p": {"electrons_per_atom": 6.0, "centre_eV": -14.46, "lower_mark_eV": -14.5, "upper_mark_eV": -14.4}, "Cr 3d": {"electrons_per_atom": 4.6, "centre_eV": -2.71, "lower_mark_eV": -5.7, "upper_mark_eV": -0.8}, "Cl 3p": {"electrons_per_atom": 5.6, "centre_eV": -4.49, "lower_mark_eV": -6.0, "upper_mark_eV": -3.2}}, "states_at_the_fermi_level_per_eV_per_atom": 0.13, "mean_states_per_eV_per_atom_in_ranges_from_the_fermi_level": {"−1.5 to 0 eV": 0.13, "−0.3 to 0 eV": 0.11, "0 to 0.3 eV": 0.14, "0 to 1.5 eV": 0.12}, "shares_at_the_fermi_level_percent": {"Cr 3d": 70, "Cl 3p": 19, "the rest": 11}, "states_at_the_fermi_level_per_eV_per_atom_of_its_element": {"Cr 3d": 0.52, "Cl 3p": 0.042}}, "ground_state": {"method": "r²SCAN+U+rVV10", "program": "our DFT code", "energy_above_hull_meV_per_atom": 25, "magnetic_order": "ferromagnetic", "kind_of_order_is_decided_in_this_method": false}, "notes_on_the_results": {"notes": ["Within 1.5 eV of the Fermi level the density of states, per eV and atom and averaged over about 0.1 eV, is highest (0.23) at the lower end of that range. Within 1.5 eV of the Fermi level it is lowest (0.015) at the upper end of that range.", "The remaining notes are on the crystal's structure and ground state.", "The magnetic order is undecided, since the lowest states are too close to rank with confidence.", "The Cr ions lie on a symmetry axis and, by a rough count from the net moment, may have their d level partly filled, and no run started from a Jahn–Teller distortion that alternates from ion to ion. So r²SCAN+U+rVV10 could have missed a gap that needs such a distortion, or an order of the orbitals or charges.", "The electrons with a U may settle in several states, and this is the lowest that a search found in this cell.", "The crystal comes out as a metal with its U, which suits insulators: a U favours moments, and an order of charges or orbitals that would open a gap can be missed."]}, "run_times": {"this_property": ["Our DFT code, r²SCAN+U+rVV10 single point with density of states (17 atoms, 7×7×7 k-mesh, 14×14×14 k-mesh for the density of states, spin-polarised): 3.3 min on 16 vCPUs (Intel Xeon)."]}}